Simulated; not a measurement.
{"what": "The passage of one Al atom through monolayer 1H-MoS₂ with three empty S columns about one ring.", "series": ["Metals through monolayer 1H-MoS₂ with three empty S columns about one ring (the metal changes)", "Al through openings in monolayer 1H-MoS₂ (the opening changes)"], "method": "Plane-wave PAW DFT in our DFT code, with a smooth cutoff about 450 eV, Gaussian smearing of 0.01 eV, a dipole correction and a search for lower electronic states at each minimum and top. Structures, and every value that names no other method, are from r²SCAN+rVV10 on Γ alone, at its own lattice constant. The values of HSE06+rVV10, rev-vdW-DF2, RPBE are single points at those structures, and not their own minima or saddles. HSE06's rVV10 has our DFT code's own fitted damping. RPBE has no dispersion. Each value under energies includes the change that r²SCAN+rVV10 gave on a Γ-centred 3×3 k-mesh. The periodic cell is neutral, with one guest, and the sheet free-standing, with no substrate, metal film or field. Energies are static, with no zero-point or thermal terms, and with collinear spin and no spin–orbit coupling.", "search": "The learned potential PET-MAD-S 1.6 proposed the structures: it dropped the atom on up to ten spots of each face (or of one, where they're alike) and put it at 16 random places in the sheet, all within 2.4 Å of the defect's middle, and relaxed 9 ways through, of which 2 had their minima relaxed in DFT. The minima and tops given here were then relaxed in r²SCAN+rVV10, with every atom free and the cell fixed, the tops by a climbing elastic band. The atom was also dropped into the widest channel in r²SCAN+rVV10 itself. The path is the lowest over all those hops, which may be joined through copies by symmetry. Hops that looked far lower than the highest weren't climbed. No path was tried on which the atom stays behind in place of one of the sheet's, so a lower route may exist.", "lab_check": "The barriers are unchecked, as we found no measured one for a metal's passage through a known opening. Against related measurements, mostly on supported sheets or bulk crystals, r²SCAN+rVV10 missed two of our marks. Taking a top under the free atom's energy plus 0.3 eV as passable, it gave 4 of 5 reported outcomes (3 of them inferred with DFT's help), but not the only one that was blocked, Au at bilayer silica. For K on graphene it gave a binding 46% (0.46 eV) stronger, and a height just over 7% lower, than those on graphite, against marks of 25% and 7%. It met our marks on 6 bond lengths in graphene's holes (1.2% off on average; 4 are EXAFS fits of N-doped carbon powders) and on adatoms' sites and magnetism (5 of 6 right, but not Co's site).", "known_errors": "The search can miss a lower path or minimum. A second one, with other random starts and twice the effort, moved 5 of 58 random cases' barriers by over 0.1 eV: one down by 0.4 eV (53%), and four up by 8 to 14%. Another learned potential led DFT to a barrier over 0.1 eV lower in 2 of 27 (by 4 to 5%), and to such a deeper minimum in 1 of 28 (by 7% of its binding). Cells about twice as large moved 10 barriers by 0.05 eV on average (1.5% of their mean, but 45% of the smallest), and their binding energies by up to 7%, though the cases that depend most on the k-mesh weren't among them. In 4 cases VASP, on the same structures, differed by up to 0.02 eV in the barrier (at most 8%) and up to 0.13 eV in the binding energy (29% of that one).", "definitions": "A minimum counts if the guest has pulled none of the sheet's atoms from its place and lies within 3.2 Å of the defect's axis, or else only where no other was found. A landing is the lowest such one that an atom dropped from that side relaxed into, which can lie within the sheet, or at which the proposed paths stopped at over 2.1 Å from the middle on that side, if the way from there has the same top. A barrier is the path's top over that landing, so it leaves out the energy to get away again afterwards. The binding energy is the free atom's and the empty sheet's, less that of the deepest minimum that counts, which needn't lie on the path. A height is over the sheet's middle plane, as that lies about the atom. The solid metal is fcc Al.", "empty_sheet": {"cell": "Mo27S48", "unstrained_lattice_constant_A": 3.172, "faces_are_alike": true, "widest_straight_channel_radius_to_the_nuclei_A": 1.84, "cell_moment_muB": {"r²SCAN+rVV10": 2.0, "HSE06+rVV10": 2.0, "rev-vdW-DF2": 0.0, "RPBE": 2.0}, "highest_filled_and_lowest_empty_level_from_the_upper_vacuum_eV": {"r²SCAN+rVV10": [-5.76, -5.4], "HSE06+rVV10": [-6.04, -5.14]}, "about": "This is the lowest form that was found from starts near the plain cut. One whose atoms have hopped to other sites could be lower.", "largest_move_as_the_opening_relaxed_A": 0.34}, "free_atom_moment_muB": {"r²SCAN+rVV10": 1.0, "HSE06+rVV10": 1.0, "rev-vdW-DF2": 1.0, "RPBE": 1.0}, "outcome": "In r²SCAN+rVV10 the opening holds the atom 2.6 eV more tightly than the perfect sheet does, so getting away costs more than passing.", "energies": {"barrier_from_above_eV": {"r²SCAN+rVV10": 1.13, "HSE06+rVV10": 1.01, "rev-vdW-DF2": 1.2, "RPBE": 1.27}, "binding_energy_eV": {"r²SCAN+rVV10": 4.14, "HSE06+rVV10": 4.31, "rev-vdW-DF2": 3.99, "RPBE": 3.39}, "top_over_the_free_atom_eV": {"r²SCAN+rVV10": -3.01, "HSE06+rVV10": -3.31, "rev-vdW-DF2": -2.79, "RPBE": -2.11}, "deepest_minimum_over_the_solid_metal_eV": {"r²SCAN+rVV10": -0.41}, "top_over_the_solid_metal_eV": {"r²SCAN+rVV10": 0.72}, "deepest_minimum_over_an_adatom_on_the_perfect_sheet_eV": {"r²SCAN+rVV10": -2.57, "HSE06+rVV10": -2.63, "rev-vdW-DF2": -2.49, "RPBE": -2.4}, "top_over_an_adatom_on_the_perfect_sheet_eV": {"r²SCAN+rVV10": -1.44, "HSE06+rVV10": -1.62, "rev-vdW-DF2": -1.3, "RPBE": -1.12}}, "agreement": {"barrier_from_above": "The 4 functionals span 0.26 eV (23% of r²SCAN+rVV10's value), and agree on the sign.", "binding_energy": "The 4 functionals span 0.92 eV (22% of r²SCAN+rVV10's value), and agree on the sign.", "top_over_the_free_atom": "The 4 functionals span 1.20 eV (40% of r²SCAN+rVV10's value), and agree on the sign."}, "rates": {"about": "log₁₀ of the passages a second of an atom at the upper landing, by Arrhenius's law with an assumed, and not calculated, attempt frequency of 10¹³ per second. It leaves out getting away on the far side, and the atom's leaving by easier ways.", "at_100_C": {"r²SCAN+rVV10": -2.3, "HSE06+rVV10": -0.6, "rev-vdW-DF2": -3.2, "RPBE": -4.2, "spread_in_decades": 3.5}, "at_400_C": {"r²SCAN+rVV10": 4.5, "HSE06+rVV10": 5.4, "rev-vdW-DF2": 4.0, "RPBE": 3.5, "spread_in_decades": 1.9}}, "landing_from_above": {"height_A": 1.41, "nearest_neighbours_A": {"S": [2.49], "Mo": [2.5, 2.56, 2.64]}, "guest_hirshfeld_moment_muB": 0.05, "guest_bader_charge_e": 1.19, "sheet_bonds_opened": ["Mo–Mo from 2.84 to 3.89 Å"], "largest_move_of_a_sheet_atom_A": 0.82, "cell_moment_muB": {"r²SCAN+rVV10": 1.0, "HSE06+rVV10": 1.0, "rev-vdW-DF2": 1.0, "RPBE": 1.0}, "highest_filled_and_lowest_empty_level_from_the_upper_vacuum_eV": {"r²SCAN+rVV10": [-5.74, -5.31], "HSE06+rVV10": [-6.02, -5.2]}}, "top_of_the_path": {"height_A": -0.16, "nearest_neighbours_A": {"Mo": [2.34, 2.39, 2.66, 2.8]}, "guest_hirshfeld_moment_muB": 0.06, "guest_bader_charge_e": 1.44, "sheet_bonds_opened": ["Mo–Mo from 2.84 to 3.71 Å", "Mo–Mo from 2.81 to 3.57 Å", "Mo–Mo from 2.84 to 3.66 Å"], "largest_move_of_a_sheet_atom_A": 1.22, "cell_moment_muB": {"r²SCAN+rVV10": 1.0, "HSE06+rVV10": 1.0, "rev-vdW-DF2": 1.0, "RPBE": 1.0}, "highest_filled_and_lowest_empty_level_from_the_upper_vacuum_eV": {"r²SCAN+rVV10": [-5.83, -5.44], "HSE06+rVV10": [-6.1, -5.37]}, "energy_of_bending_the_sheet_alone_eV": 2.0}, "path": {"about": "From above to below, in r²SCAN+rVV10, without the finer mesh. Energies count from the landing from above, and the images' include the smearing's entropy.", "steps": [{"minimum_eV": 0.0, "height_A": 1.41, "nearest_neighbours_A": {"S": [2.49], "Mo": [2.5, 2.56, 2.64]}}, {"hop": "climbed", "top_eV": 1.12, "images_height_A": [1.41, 1.42, 1.26, 0.66, -0.16, -1.02, -1.42, -1.41], "images_eV": [0.0, 0.03, 0.08, 0.76, 1.12, 0.53, 0.0, 0.0], "images_cell_moment_muB": [1.0, 1.0, 1.0, 1.0, 1.0, 1.0, 1.0, 1.0]}, {"minimum_eV": 0.0, "height_A": -1.41, "nearest_neighbours_A": {"S": [2.49], "Mo": [2.5, 2.56, 2.64]}}], "crosses_this_far_from_the_axis_A": 2.0}, "structures": {"about": "Cartesian positions in Å, from r²SCAN+rVV10, of the guest and of 24 of the sheet's atoms about its way.", "cell": [[14.276, 8.242, 0.0], [-14.276, 8.242, 0.0], [0.0, 0.0, 17.0]], "empty": ["Mo 3.05 1.74 0.00", "S 4.67 0.93 1.55", "S 4.67 0.93 -1.55", "S -3.13 3.54 1.55", "S -3.13 3.54 -1.55", "Mo 0.00 1.65 0.00", "Mo -1.56 4.42 0.00", "S 0.00 3.32 1.59", "S 0.00 3.32 -1.59", "Mo 1.56 4.42 0.00", "S 3.13 3.54 1.55", "S 3.13 3.54 -1.55", "Mo -3.07 -3.56 0.00", "Mo 0.00 -3.51 0.00", "Mo -1.57 -0.68 0.00", "Mo 1.57 -0.68 0.00", "S 2.95 -1.66 1.58", "S 2.95 -1.66 -1.58", "Mo -4.66 -0.88 0.00", "S -2.95 -1.66 1.58", "S -2.95 -1.66 -1.58", "S -4.67 0.93 1.55", "S -4.67 0.93 -1.55", "Mo -3.05 1.74 0.00"], "landing_from_above": ["Al -1.65 0.51 1.39", "Mo 3.08 1.79 0.02", "S 4.67 0.95 1.57", "S 4.66 0.94 -1.54", "S -3.19 3.64 1.58", "S -3.17 3.68 -1.57", "Mo 0.36 1.63 0.07", "Mo -1.57 4.43 0.03", "S 0.06 3.40 1.61", "S 0.04 3.34 -1.51", "Mo 1.58 4.47 0.03", "S 3.17 3.59 1.57", "S 3.15 3.58 -1.54", "Mo -3.10 -3.64 -0.04", "Mo -0.08 -3.59 -0.04", "Mo -1.10 -1.32 -0.23", "Mo 1.52 -0.66 0.05", "S 2.94 -1.67 1.61", "S 2.89 -1.64 -1.55", "Mo -4.60 -0.84 -0.03", "S -2.78 -1.70 1.50", "S -2.92 -1.79 -1.65", "S -4.76 0.94 1.56", "S -4.76 0.94 -1.59", "Mo -3.28 1.90 -0.01"], "top_of_the_path": ["Al -1.18 1.59 -0.22", "Mo 3.35 1.95 -0.03", "S 4.77 0.96 1.61", "S 4.80 0.92 -1.59", "S -3.23 3.67 1.58", "S -3.28 3.68 -1.59", "Mo 1.16 1.44 -0.31", "Mo -1.60 4.35 -0.04", "S 0.18 3.05 1.36", "S 0.12 3.26 -1.64", "Mo 1.64 4.47 -0.06", "S 3.22 3.70 1.57", "S 3.28 3.72 -1.63", "Mo -3.08 -3.58 0.01", "Mo 0.00 -3.54 0.01", "Mo -1.38 -1.05 0.00", "Mo 1.27 -1.11 0.13", "S 2.93 -1.73 1.65", "S 2.85 -1.65 -1.50", "Mo -4.69 -0.83 0.01", "S -2.94 -1.68 1.59", "S -2.96 -1.70 -1.57", "S -4.88 0.91 1.63", "S -4.89 0.91 -1.61", "Mo -3.53 1.92 0.00"]}, "run_times": ["relaxation with r²SCAN+rVV10 in our DFT code (3 atoms): 6 s on 8 vCPUs (AMD EPYC).", "starting structures, relaxed by the learned potential PET-MAD-S 1.6 (75 atoms): 55 s on 4 vCPUs (AMD EPYC).", "r²SCAN+rVV10 relaxations in our DFT code, with searches for lower electronic states, 27 runs (75 to 76 atoms): 356 to 1,198 s each on 16 vCPUs (AMD EPYC, Intel Xeon).", "a search for resting places and paths, by the learned potential PET-MAD-S 1.6 (76 atoms): 1,174 s on 8 vCPUs (AMD EPYC).", "r²SCAN+rVV10 climbing elastic band in our DFT code, with a search for lower electronic states at its top, 4 runs (76 atoms): 1,598 to 2,496 s each on 16 vCPUs (AMD EPYC).", "single points in our DFT code, with searches for lower electronic states, by r²SCAN+rVV10, rev-vdW-DF2, RPBE, 4 runs (1 to 76 atoms): 148 to 1,489 s each on 16 vCPUs (AMD EPYC, Intel Xeon).", "HSE06+rVV10 single point in our DFT code, started from r²SCAN+rVV10's, with searches for lower electronic states, 4 runs (1 to 76 atoms): 21 to 69 s each on one H200.", "single points in our DFT code, with searches for lower electronic states, by r²SCAN+rVV10 (75 atoms): 684 s on 16 vCPUs (AMD EPYC).", "r²SCAN+rVV10 relaxation of the solid metal in our DFT code (1 atoms): 6 s on 8 vCPUs (AMD EPYC)."]}